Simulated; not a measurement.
{"formula": "KNiPO4", "space_group": "Pna2_1", "property": "dielectric response", "method": {"name": "r²SCAN+U (U = 2.4 eV on Ni) finite displacements for the vibrations and the Born charges, by forces and Berry phases, and HSE06 perturbation theory for the electronic permittivity, at 0 K, in its magnetic order", "program": "dft", "known_error": "In our tests of this method on magnetic insulators in which HSE06 gave a value, most of them with a U, the electronic permittivity was typically 5% from the measured one (12 crystals, whose mean errors reached 10%), and the static one typically 7% (15, many measured at room temperature, whose mean errors reached 21%)."}, "notes": ["Perturbation theory here doesn't take r²SCAN with spin, so the electronic permittivity is HSE06's, on the same structure.", "The indices and the reflectance, at normal incidence, hold well below the gap and above the vibrations, and the polarisability is by Clausius and Mossotti's relation. A single permittivity is a mean over directions, and the single index and the reflectance follow from the mean electronic permittivity. The principal indices are listed lowest first, and the birefringence is their spread.", "Tensors have x along a and y in the plane of a and b, and a Born tensor is that of the atom at its site's listed position, with a row for each direction of the field. An element's sites are numbered in the structure's order.", "The listed frequencies are harmonic, at Γ and transverse, with each degenerate set given once. Stability away from Γ wasn't calculated.", "The static permittivity is for a cell that keeps its shape, so it leaves out any part from a piezoelectric strain.", "The remaining notes are on the crystal's structure and ground state.", "A real form can lie above another if it is made at high pressure or temperature. DFT can also misrank two forms, as r²SCAN puts rutile above anatase, and hcp Co above bcc.", "In our tests on oxides of divalent Mn or Ni, the gap in r²SCAN with a U was mostly too narrow, by up to 1.8 eV.", "r²SCAN+U can choose the wrong magnetic order, or give one to a crystal that really has none."], "structure": {"cell": {"a": 8.653, "b": 9.251, "c": 4.906}, "sites": [["K", "4a", -0.0006, 0.1849, 0], ["Ni", "4a", 0.154, 0.5427, 0.023], ["P", "4a", 0.2095, 0.374, 0.4569], ["O", "4a", 0.0478, 0.4161, 0.3342], ["O", "4a", 0.1827, 0.9826, 0.8121], ["O", "4a", 0.2121, 0.3858, 0.7679], ["O", "4a", 0.2459, 0.2181, 0.3731]], "relaxed_in": "r²SCAN+U (U = 2.4 eV on Ni)", "starting_structure": "a measured one from the Crystallography Open Database"}, "values": {"static_permittivity": 5.72, "electronic_permittivity": 2.58, "ionic_permittivity": 3.15, "refractive_index": 1.61, "principal_refractive_indices": [1.578, 1.606, 1.632], "birefringence": 0.053, "reflectance_below_the_gap": 0.054, "electronic_polarisability_Å3_per_formula_unit": 8.08, "static_permittivity_tensor": [[5.29, 0, 0], [0, 5.28, 0], [0, 0, 6.6]], "electronic_permittivity_tensor": [[2.49, 0, 0], [0, 2.58, 0], [0, 0, 2.66]], "born_charges_e": [{"site": "K", "mean": 1.21, "tensor": [[1.32, 0.04, -0.05], [0.08, 1.17, 0.06], [-0.03, 0.06, 1.13]]}, {"site": "Ni", "mean": 2.04, "tensor": [[1.9, 0.15, 0.15], [0.1, 2.01, -0.49], [0.17, -0.33, 2.21]]}, {"site": "P", "mean": 3.33, "tensor": [[2.81, -0.55, -0.02], [-0.27, 3.54, 0.21], [0, -0.46, 3.63]]}, {"site": "O1", "mean": -1.67, "tensor": [[-2.19, 0.29, -0.06], [0.28, -1.25, 0.22], [0.02, 0.32, -1.57]]}, {"site": "O2", "mean": -1.59, "tensor": [[-1.56, 0.21, -0.04], [0.2, -1.61, 0.37], [-0.06, 0.5, -1.62]]}, {"site": "O3", "mean": -1.63, "tensor": [[-1.06, 0.15, 0.11], [0.12, -1.26, -0.37], [0.06, -0.25, -2.56]]}, {"site": "O4", "mean": -1.68, "tensor": [[-1.22, 0.74, 0.01], [0.52, -2.6, -0.16], [-0.04, 0.04, -1.22]]}], "infrared_active_frequencies_cm-1": [52, 77, 82, 97, 109, 112, 114, 121, 129, 138, 141, 150, 156, 164, 174, 182, 183, 191, 208, 208, 211, 238, 241, 243, 250, 270, 272, 291, 299, 309, 314, 319, 330, 398, 402, 410, 483, 483, 500, 527, 528, 542, 564, 569, 581, 617, 623, 633, 931, 942, 943, 969, 978, 980, 1047, 1053, 1061, 1064, 1067, 1096], "permittivity_that_each_adds": [0.27, 0.01, 0.04, 0.09, 0.07, 0.07, 0.15, 0.0, 0.0, 0.02, 0.01, 0.18, 0.02, 0.15, 0.18, 0.02, 0.0, 0.0, 0.0, 0.04, 0.15, 0.04, 0.02, 0.0, 0.01, 0.38, 0.07, 0.0, 0.07, 0.06, 0.02, 0.1, 0.22, 0.0, 0.01, 0.0, 0.0, 0.02, 0.01, 0.0, 0.06, 0.0, 0.03, 0.02, 0.0, 0.08, 0.02, 0.01, 0.09, 0.0, 0.0, 0.05, 0.0, 0.01, 0.01, 0.14, 0.12, 0.0, 0.0, 0.0], "other_optical_frequencies_cm-1": [87, 105, 114, 148, 161, 176, 184, 198, 240, 261, 279, 325, 395, 479, 540, 570, 625, 941, 994, 1064, 1135], "highest_polar_longitudinal_frequency_cm-1": 1143}, "ground_state": {"method": "r²SCAN+U", "program": "dft", "energy_above_hull_meV_per_atom": 28, "magnetic_order": "antiferromagnetic"}, "notes_on_the_results": {"notes": ["Of the 3.15 that the ions add to the mean permittivity, 0.38 comes from the vibration at 270 cm⁻¹ (kinetic energy 52% Ni, 37% O and 11% P) and 0.27 from that at 52 cm⁻¹ (50% O, 21% P, 16% K and 13% Ni). The polar vibrations' mean frequency, weighted by what each adds and taken over inverse squares, is 131 cm⁻¹.", "The lowest optical vibration's kinetic energy is 50% O, 21% P, 16% K and 13% Ni, and the highest one's 60% O and 40% P.", "For comparison, the crystal was relaxed again and calculated wholly in PBEsol, with a U of 6.2 eV on Ni. Its volume there is the same. Its gap on the k-mesh is then 3.48 eV. That gives a mean electronic permittivity of 2.80 and a static one of 6.26, with the lowest vibration at 48 cm⁻¹. That relaxation, and any run in PBEsol with phonons or Berry phases, count in this record's times, but not in its values.", "The remaining notes are on the crystal's structure and ground state.", "The crystal lies 28 meV per atom above another structure of this formula, one from OQMD in space group R-3."]}, "run_times": {"this_property": ["r²SCAN+U finite-difference Γ-point phonons with their ground state (28 atoms, 24 k-points, spin-polarised): 29 min on 16 vCPUs (Intel Xeon).", "r²SCAN+U single point with Berry-phase polarisation, 43 runs (28 atoms, 45 k-points, spin-polarised): 16 to 52 s each on 16 vCPUs, summing to 20 min.", "HSE06 single point (28 atoms, 12 k-points, spin-polarised): 2.2 min on 16 vCPUs (Intel Xeon).", "HSE06 DFPT permittivity and Born charges with their ground state (28 atoms, 12 k-points, further k-points of its own for the field's response, spin-polarised): 6.3 min on 32 vCPUs (Intel Xeon).", "PBEsol+U single point (28 atoms, 24 k-points, spin-polarised): 29 s on 4 vCPUs (Intel Xeon).", "PBEsol+U single point (28 atoms, 108 k-points, spin-polarised): 22 s on 16 vCPUs (AMD EPYC).", "PBEsol+U relaxation (28 atoms, 24 k-points, spin-polarised, 5 steps): 11 s on 16 vCPUs (AMD EPYC).", "PBEsol+U single point with band energies, 3 runs (28 atoms, 108 k-points, spin-polarised): from 33 s (bands at 71 k-points) to 87 s (bands at 21 k-points) on 16 vCPUs, summing to 2.7 min.", "PBEsol+U DFPT Γ-point phonons, permittivity and Born charges with their ground state (28 atoms, 24 k-points, further k-points of its own for the field's response, spin-polarised): 2.6 min on 16 vCPUs (Intel Xeon).", "Together these used 19 vCPU-hours."]}}